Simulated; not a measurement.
{"case": "H as an interstitial at the interface of MoSi₂(110) on Si(001)", "method": "The results below are calculated by density functional theory, and not measured. Each follows the name of its functional. The learned potential PET-MAD relaxed 305 starting structures. From its lowest, the roomiest holes and displacements of the best, r²SCAN in our DFT code (PAW, 500 eV, Gaussian smearing of 0.1 eV) relaxed 36 to 0.02 eV/Å on a shifted 3×2 k-mesh, and gave the listed sites' values on 6×4. The slab has a dipole correction. Its two ends are held, at the distance that PET-MAD's relaxation or else the clean cell gave, unless r²SCAN's stress across it was over 0.3 GPa and so reset that. HSE06, also in our DFT code, ran on the whole cell at r²SCAN's structures. Its value is its difference from r²SCAN on 3×2, added to r²SCAN's. Taking that on 2×1 instead moves the energies and shifts that are given by up to 0.08 eV. For 2 of HSE06's sites our DFT code warned that a state with a gap or unpaired electrons might lie lower, which wasn't pursued. Band edges are the bulk crystal's in the same functional, placed in the cell by the potential at its atoms. For the lower density, only each region's lowest site, and any undistorted rival of a distorted one, were relaxed again by r²SCAN in a wider cell, with spin where they had it and values on 2×3. The meshes leave a change of under about 0.03 eV between the densities unresolved. A site has spin only where a moment is given. Nothing has spin–orbit coupling.", "check_against_measurements": "This method failed its check against measurements: r²SCAN missed 14 segregation and partition energies at silicides and germanides by 0.46 eV (root mean square), against 0.28 eV for guessing zero, though nearly all of those rest on one study each and about half weren't at equilibrium. Its shifts at the lowest site missed 22 measured changes in the effective barrier, mostly at unknown densities of dopant, by 0.26 eV, against 0.29 eV for guessing no change, and had the right sign for only 11 of the 15 that were 0.1 eV or more. No measurement tested the segregation energy from the semiconductor's interior, which site is lowest, the barriers themselves, or any value in HSE06 or at the lower density.", "numerical_checks": "In 24 cases at contacts, r²SCAN single points in VASP came within 0.08 eV of our DFT code's for one segregation energy each and any shift, and a finer k-mesh moved those by up to 0.04 eV. A longer search found no lower site for that energy but for a form of Se in Si that only a dense sheet can take. A slab thinner by a fifth moved four dopants' energies at one contact by up to 0.07 eV from the semiconductor's interior and 0.13 eV from the metal's.", "limits": "This is one ordered interface at 0 K, with one dopant atom in each cell. It has no steps, dislocations, vacancies, clusters or second phases, which can dominate a real sample, and nothing tests whether so much of the dopant would dissolve.", "interface": "Calculated figures here are r²SCAN's, unless another method is named. MoSi₂ (C11b, space group I4/mmm, with a = 3.20 and c = 7.82 Å before straining) is laid with its (110) face on Si(001), and its [1 −1 1] direction along the semiconductor's [1 1 0]. The semiconductor has r²SCAN's own lattice, and the contact is strained to fit it, by +2.3% along that direction and −1.8% across it. This orientation was picked because it fits a small cell, and needn't be the one in which a real film grows. The Si ends in a plane of 6 Si, with 2 bonds between those atoms. The next plane has 2 Si, and the one over it 10 Si and 5 Mo. At the interface, 2 Si lie off the contact's own sites, and are counted with it. The bonds from the semiconductor to the contact, up to 1.2 times the sum of the covalent radii, are 8 Si–Si of 2.41 to 2.62 Å and 6 Si–Mo of 2.50 to 2.71 Å. The slab has 29 Å of the semiconductor under 15 Å of the contact. The contact's far face is held on the strained crystal's sites, and is bare. Hydrogen closes every bond of the semiconductor's far face. The learned potential PET-MAD searched over where each crystal ends and how the two lie, with single atoms of Mo and Si added or removed, and r²SCAN relaxed 10 of its lowest structures. The lowest of those was taken. Short anneals with that potential then found no lower arrangement of the same atoms, and in r²SCAN another is only 0.15 eV higher. The search may have missed a lower structure, and kept only abrupt ones, so any mixing or further reaction of the two crystals is left out. The structure wasn't compared with a measured one.", "definitions": "The segregation energy is that of the cell with H on the lowest site found at the interface, less that with it on the lowest found in one side's interior, both as an interstitial. It is negative where the dopant prefers the interface, which reaches from about 3.7 Å under the boundary to 3.2 Å over it. The boundary is the height at which Si, below, meets MoSi₂. The energies in sites count from that lowest site at the interface. Every cell is neutral and has one dopant, so in an interior too the dopants form a sheet. Its carriers can pass to the other side, 1 to 2 nm away, so that reference isn't a bulk crystal's at a set Fermi level. The shift is the doped cell's barrier for electrons less the clean cell's, from the electrostatic potential at the deep atoms of each side, so that it includes any band bending in the first 1 to 2 nm. The barrier for holes changes by as much the other way. A barrier lies between the Fermi level and a band edge of bulk Si, and is negative where the Fermi level is in that band. H was also tried in place of Mo or Si, with DFT only where the potential put that near the lowest. Sites that replace different atoms are compared at the chemical potentials that the crystals Si and MoSi₂ set.", "dopant_density_in_1e14_per_cm2": 1.12, "segregation_energy_eV": {"from the interior of Si": {"r2SCAN": -1.66, "HSE06": -1.85}, "from the interior of MoSi₂": {"r2SCAN": -1.26, "HSE06": -1.29}}, "electron_barrier_shift_eV": {"r2SCAN": -0.05, "HSE06": -0.03}, "lowest_site_at_the_interface": {"relaxed_in": "r2SCAN", "place": "the interface", "sort": "as an interstitial", "height_over_the_boundary_A": 0.3, "neighbours": "1 Si at 1.73 Å and 1 Mo at 1.81 Å"}, "partition_energy_eV": {"inside MoSi₂ less inside Si": {"r2SCAN": -0.4, "HSE06": -0.56}}, "barriers_eV": {"r2SCAN": {"clean": {"for electrons": 0.61, "for holes": 0.17}, "doped": {"for electrons": 0.56, "for holes": 0.22}}, "HSE06": {"clean": {"for electrons": 0.82, "for holes": 0.33}, "doped": {"for electrons": 0.79, "for holes": 0.36}}}, "at_a_lower_density_in_r2SCAN": {"dopant_density_in_1e14_per_cm2": 0.56, "segregation_energy_eV": {"from the interior of Si": -1.61, "from the interior of MoSi₂": -1.26}, "electron_barrier_shift_eV": -0.02, "neighbours_at_the_interface": "1 Si at 1.73 Å and 1 Mo at 1.81 Å"}, "over_all_sorts_of_site_in_r2SCAN": {"lowest_sort": {"at the interface": "in place of Si", "inside Si": "as an interstitial", "inside MoSi₂": "as an interstitial"}, "segregation_energy_eV": {"from the interior of Si": -1.69, "from the interior of MoSi₂": -1.28}, "electron_barrier_shift_eV": -0.04}, "sites": [{"relaxed_in": "r2SCAN", "place": "the interior of Si", "sort": "as an interstitial", "height_over_the_boundary_A": -15.9, "neighbours": "2 Si at 1.61 Å", "counts_as_the_interface": false, "energy_eV": {"r2SCAN": 1.68}, "raises_the_upper_ends_levels_against_the_lowers_by_eV": {"r2SCAN": 0.64}}, {"relaxed_in": "r2SCAN", "place": "the interior of Si", "sort": "as an interstitial", "height_over_the_boundary_A": -14.6, "neighbours": "2 Si at 1.60 Å", "counts_as_the_interface": false, "energy_eV": {"r2SCAN": 1.66, "HSE06": 1.85}, "raises_the_upper_ends_levels_against_the_lowers_by_eV": {"r2SCAN": 0.64}}, {"relaxed_in": "r2SCAN", "place": "the first atomic layer of MoSi₂", "sort": "in place of Si", "height_over_the_boundary_A": 0.1, "neighbours": "2 Si at 1.62 to 1.73 Å", "replaces_atom": 191, "moved_off_that_site_A": 1.2, "counts_as_the_interface": true, "energy_eV": {"r2SCAN": -0.02, "HSE06": 0.16}, "electron_barrier_shift_eV": {"r2SCAN": -0.04, "HSE06": -0.05}}, {"relaxed_in": "r2SCAN", "place": "the interface", "sort": "as an interstitial", "height_over_the_boundary_A": 0.3, "neighbours": "1 Si at 1.73 Å and 1 Mo at 1.81 Å", "counts_as_the_interface": true, "energy_eV": {"r2SCAN": 0.0, "HSE06": 0.0}, "electron_barrier_shift_eV": {"r2SCAN": -0.05, "HSE06": -0.03}}, {"relaxed_in": "r2SCAN", "place": "the interface", "sort": "as an interstitial", "height_over_the_boundary_A": 0.3, "neighbours": "1 Si at 1.78 Å and 1 Mo at 1.80 Å", "counts_as_the_interface": true, "energy_eV": {"r2SCAN": 0.11}, "electron_barrier_shift_eV": {"r2SCAN": 0.01}}, {"relaxed_in": "r2SCAN", "place": "the interface", "sort": "in place of Si", "height_over_the_boundary_A": 0.4, "neighbours": "1 Mo at 1.77 Å", "replaces_atom": 191, "moved_off_that_site_A": 1.7, "counts_as_the_interface": true, "energy_eV": {"r2SCAN": -0.01}, "electron_barrier_shift_eV": {"r2SCAN": -0.06}}, {"relaxed_in": "r2SCAN", "place": "the interface", "sort": "as an interstitial", "height_over_the_boundary_A": 0.8, "neighbours": "1 Si at 1.77 Å and 1 Mo at 1.81 Å", "counts_as_the_interface": true, "energy_eV": {"r2SCAN": 0.11, "HSE06": 0.07}, "electron_barrier_shift_eV": {"r2SCAN": 0.02, "HSE06": 0.05}}, {"relaxed_in": "r2SCAN", "place": "the interface", "sort": "as an interstitial", "height_over_the_boundary_A": 0.8, "neighbours": "1 Mo at 1.79 Å", "counts_as_the_interface": true, "energy_eV": {"r2SCAN": 0.12}, "electron_barrier_shift_eV": {"r2SCAN": -0.01}}, {"relaxed_in": "r2SCAN", "place": "the interior of MoSi₂", "sort": "as an interstitial", "height_over_the_boundary_A": 7.6, "neighbours": "2 Si at 1.79 to 1.82 Å and 2 Mo at 1.83 to 1.85 Å", "counts_as_the_interface": false, "energy_eV": {"r2SCAN": 1.26, "HSE06": 1.29}}], "change_in_an_electrons_potential_energy": {"about": "In r²SCAN, with the dopant on that lowest site: the median over the other atoms in slices of 4 Å, against the deep atoms of Si.", "height_over_the_boundary_A": [-29, -26, -22, -18, -14, -10, -6, -2, 2, 5, 10, 14], "eV": [0.0, 0.0, 0.0, 0.0, 0.0, 0.0, 0.0, -0.01, 0.01, 0.01, 0.04, 0.06]}, "structures": {"about": "Cartesian positions in Å, both relaxed in r²SCAN. The doped one has the lowest site at the interface, and began from PET-MAD's relaxed structure. Atoms count from 1.", "cell": [[-7.6993, 0.0, 0.0], [-3.8496, -11.5489, 0.0], [0.0, 0.0, 58.7172]], "boundary_z": 36.64, "held_atoms": [1, 2, 9, 10, 17, 18, 25, 26, 33, 34, 41, 42, 49, 50, 51, 52, 53, 54, 55, 56, 57, 58, 59, 60, 198, 199, 200, 201, 202, 203, 210, 211, 212, 213, 214, 215, 222, 223, 224, 225, 226, 227, 234, 235, 236, 237, 238, 239, 246, 247, 248, 249, 250, 251], "clean": ["Si -3.856 -9.312 7.873", "Si -5.780 -1.961 9.158", "Si -5.780 -0.032 10.518", "Si -3.855 -3.843 11.878", "Si -3.855 -1.918 13.239", "Si -1.930 -5.771 14.599", "Si -1.930 -3.846 15.961", "Si -7.704 -7.695 17.320", "Si -3.856 -5.462 7.873", "Si -9.630 -9.660 9.159", "Si -9.630 -7.731 10.518", "Si -7.705 -11.543 11.878", "Si -7.705 -9.618 13.238", "Si -1.930 -1.921 14.600", "Si -5.779 -11.545 15.961", "Si -7.704 -3.846 17.322", "Si -7.705 -9.312 7.873", "Si -1.931 -1.961 9.158", "Si -1.931 -0.032 10.518", "Si -7.705 -3.843 11.878", "Si -7.705 -1.918 13.239", "Si -5.780 -5.771 14.599", "Si -5.780 -3.846 15.961", "Si -3.855 -7.696 17.321", "Si -7.705 -5.462 7.873", "Si -5.781 -9.660 9.159", "Si -5.780 -7.731 10.518", "Si -3.855 -11.543 11.878", "Si -3.855 -9.618 13.238", "Si -5.780 -1.921 14.600", "Si -9.629 -11.545 15.961", "Si -3.855 -3.846 17.322", "Si -7.705 -1.613 7.873", "Si -5.780 -5.810 9.159", "Si -5.780 -3.881 10.518", "Si -3.855 -7.693 11.878", "Si -3.855 -5.768 13.238", "Si -9.629 -9.621 14.599", "Si -9.630 -7.696 15.960", "Si -7.704 -11.544 17.322", "Si -3.856 -1.613 7.873", "Si -9.630 -5.810 9.159", "Si -1.930 -3.881 10.518", "Si -7.705 -7.693 11.878", "Si -7.705 -5.768 13.238", "Si -5.780 -9.621 14.599", "Si -5.780 -7.696 15.959", "Si -3.854 -11.544 17.322", "H -3.856 -7.839 7.670", "H -3.856 -9.879 6.500", "H -3.855 -6.029 6.500", "H -3.856 -3.989 7.670", "H -7.705 -7.839 7.670", "H -7.705 -9.879 6.500", "H -7.705 -3.989 7.671", "H -7.705 -6.029 6.500", "H -7.705 -0.140 7.669", "H -7.705 -2.180 6.500", "H -3.856 -0.140 7.670", "H -3.856 -2.179 6.500", "Si -7.704 -5.772 18.683", "Si -5.779 -9.619 20.045", "Si -5.778 -7.695 21.409", "Si -3.854 -11.541 22.764", "Si -3.854 -9.621 24.134", "Si -5.785 -1.925 25.479", "Si -5.780 -0.010 26.845", "Si -3.849 -3.821 28.200", "Si -7.704 -1.921 18.682", "Si -5.779 -5.772 20.044", "Si -5.779 -3.847 21.402", "Si -3.854 -7.694 22.774", "Si -3.852 -5.767 24.134", "Si -9.625 -9.623 25.494", "Si -9.617 -7.693 26.849", "Si -3.863 -0.011 28.216", "Si -3.855 -5.772 18.683", "Si -9.629 -9.618 20.045", "Si -9.629 -7.695 21.410", "Si -7.705 -11.545 22.766", "Si -7.702 -9.623 24.131", "Si -1.932 -1.921 25.478", "Si -1.936 -0.008 26.852", "Si -7.713 -3.837 28.231", "Si -3.854 -1.920 18.682", "Si -1.930 -5.773 20.044", "Si -1.930 -3.847 21.402", "Si -7.702 -7.695 22.771", "Si -7.700 -5.766 24.128", "Si -5.780 -9.624 25.497", "Si -5.778 -7.690 26.848", "Si -0.005 -0.020 28.202", "Si -7.704 -9.618 18.683", "Si -1.929 -1.920 20.044", "Si -5.780 -11.544 21.404", "Si -7.704 -3.845 22.762", "Si -7.707 -1.919 24.118", "Si -5.779 -5.762 25.495", "Si -5.787 -3.834 26.859", "Si -3.848 -7.688 28.197", "Si -3.854 -9.619 18.683", "Si -5.779 -1.920 20.044", "Si -9.629 -11.543 21.404", "Si -3.854 -3.849 22.763", "Si -3.858 -1.925 24.121", "Si -1.922 -5.766 25.491", "Si -1.924 -3.835 26.847", "Si -7.695 -7.692 28.221", "Si -3.836 -1.923 29.603", "Si -1.973 -5.756 30.933", "Si -1.922 -3.853 32.334", "Si -7.795 -7.653 33.459", "Si -7.775 -5.882 34.981", "Si -6.288 -8.710 36.560", "Si -7.705 -9.632 29.564", "Si -1.915 -1.905 30.991", "Si -5.693 -11.505 32.349", "Si -7.692 -3.898 33.704", "Si -7.542 -2.010 35.078", "Si -5.976 -6.318 36.410", "Si -7.694 -1.919 29.611", "Si -5.763 -5.743 30.910", "Si -5.752 -3.871 32.350", "Si -4.010 -7.735 33.654", "Si -3.949 -5.806 35.091", "Si -9.625 -8.876 36.279", "Si -3.852 -9.633 29.526", "Si -5.756 -1.939 30.973", "Si -9.564 -11.528 32.285", "Si -3.821 -3.825 33.734", "Si -3.722 -1.792 35.027", "Si -9.705 -6.485 36.242", "Si -3.859 -5.746 29.537", "Si -9.650 -9.627 30.901", "Si -9.777 -7.708 32.252", "Si -7.647 -11.451 33.667", "Si -7.757 -9.443 34.928", "Si -1.781 -1.751 36.389", "Si -7.719 -5.766 29.590", "Si -5.757 -9.648 30.892", "Si -5.836 -7.704 32.189", "Si -7.574 -0.044 33.706", "Si -3.810 -9.670 35.106", "Si -5.587 -1.819 36.459", "Si -7.582 -3.050 38.649", "Mo -10.034 -7.574 38.612", "Si -8.727 -5.231 38.451", "Si -1.766 -1.847 40.937", "Mo -4.283 -6.435 40.936", "Si -3.026 -4.115 40.914", "Si -3.675 -0.670 43.191", "Mo -6.232 -5.285 43.190", "Si -4.949 -2.950 43.187", "Si -3.536 -5.362 38.739", "Mo -6.191 -9.890 38.767", "Si -4.864 -7.569 38.569", "Si -5.599 -4.145 40.949", "Mo -8.162 -8.740 40.895", "Si -6.857 -6.423 40.871", "Si -7.522 -2.990 43.167", "Mo -10.075 -7.588 43.182", "Si -8.795 -5.267 43.167", "Si -3.630 -9.902 38.716", "Mo -2.417 -2.957 38.682", "Si -1.130 -0.745 38.779", "Si -5.584 -8.735 40.898", "Mo -4.311 -1.810 40.958", "Si -6.887 -11.038 40.931", "Si -7.519 -7.608 43.149", "Mo -6.235 -0.658 43.192", "Si -8.792 -9.876 43.158", "Si -7.470 -7.570 38.577", "Mo -6.272 -0.667 38.702", "Si -8.763 -9.938 38.477", "Si -9.408 -6.447 40.850", "Mo -4.311 -11.044 40.942", "Si -3.007 -8.715 40.914", "Si -3.665 -5.300 43.170", "Mo -6.231 -9.895 43.188", "Si -4.942 -7.570 43.176", "Si -3.705 -0.643 38.687", "Mo -6.192 -5.267 38.728", "Si -5.084 -2.856 38.810", "Si -9.449 -11.054 40.876", "Mo -8.165 -4.115 40.942", "Si -6.892 -1.793 40.904", "Si -3.665 -9.913 43.171", "Mo -2.387 -2.968 43.197", "Si -1.095 -0.643 43.184", "Si -4.937 -10.931 36.826", "Si -4.473 -4.067 36.985", "Si -9.444 -11.068 45.432", "Mo -8.157 -4.126 45.445", "Si -6.870 -1.796 45.433", "Si -3.668 -9.914 47.696", "Mo -2.382 -2.969 47.702", "Si -1.094 -0.642 47.696", "Si -5.594 -8.762 49.956", "Mo -4.307 -1.814 49.956", "Si -6.870 -11.035 49.956", "Si -7.518 -7.607 52.217", "Mo -6.231 -0.659 52.217", "Si -8.794 -9.880 52.217", "Si -1.745 -1.833 45.438", "Mo -4.306 -6.435 45.447", "Si -3.021 -4.109 45.437", "Si -3.670 -0.676 47.697", "Mo -6.232 -5.280 47.701", "Si -4.945 -2.953 47.697", "Si -9.443 -11.072 49.956", "Mo -8.156 -4.124 49.956", "Si -6.870 -1.796 49.956", "Si -3.668 -9.917 52.217", "Mo -2.382 -2.969 52.217", "Si -1.095 -0.641 52.217", "Si -9.442 -6.452 45.432", "Mo -4.308 -11.051 45.446", "Si -3.017 -8.724 45.429", "Si -3.669 -5.297 47.697", "Mo -6.232 -9.898 47.702", "Si -4.944 -7.572 47.696", "Si -5.594 -4.143 49.956", "Mo -8.156 -8.744 49.956", "Si -6.870 -6.415 49.956", "Si -7.518 -2.988 52.217", "Mo -10.081 -7.589 52.217", "Si -8.794 -5.261 52.217", "Si -5.596 -4.145 45.436", "Mo -8.155 -8.744 45.442", "Si -6.871 -6.419 45.432", "Si -7.519 -2.987 47.696", "Mo -10.081 -7.589 47.701", "Si -8.794 -5.263 47.695", "Si -1.744 -1.833 49.956", "Mo -4.307 -6.434 49.956", "Si -3.020 -4.106 49.956", "Si -3.668 -0.678 52.217", "Mo -6.231 -5.279 52.217", "Si -4.944 -2.951 52.217", "Si -5.593 -8.759 45.435", "Mo -4.308 -1.815 45.451", "Si -6.869 -11.033 45.438", "Si -7.519 -7.606 47.695", "Mo -6.232 -0.659 47.701", "Si -8.794 -9.881 47.695", "Si -9.443 -6.452 49.956", "Mo -4.307 -11.053 49.956", "Si -3.020 -8.725 49.956", "Si -3.668 -5.297 52.217", "Mo -6.231 -9.899 52.217", "Si -4.944 -7.570 52.217"], "doped": ["Si -3.856 -9.312 7.861", "Si -5.780 -1.961 9.146", "Si -5.782 -0.033 10.506", "Si -3.858 -3.846 11.867", "Si -3.859 -1.922 13.228", "Si -1.935 -5.776 14.589", "Si -1.936 -3.852 15.950", "Si -7.711 -7.703 17.310", "Si -3.856 -5.462 7.861", "Si -9.630 -9.660 9.147", "Si -9.632 -7.731 10.506", "Si -7.707 -11.546 11.867", "Si -7.709 -9.622 13.227", "Si -1.935 -1.926 14.590", "Si -5.785 -11.551 15.950", "Si -7.711 -3.854 17.312", "Si -7.705 -9.312 7.861", "Si -1.931 -1.961 9.146", "Si -1.933 -0.033 10.506", "Si -7.707 -3.846 11.867", "Si -7.709 -1.922 13.228", "Si -5.784 -5.776 14.589", "Si -5.786 -3.852 15.950", "Si -3.862 -7.704 17.311", "Si -7.705 -5.462 7.861", "Si -5.781 -9.660 9.147", "Si -5.782 -7.731 10.506", "Si -3.858 -11.546 11.866", "Si -3.859 -9.622 13.227", "Si -5.784 -1.926 14.589", "Si -9.635 -11.551 15.950", "Si -3.861 -3.854 17.312", "Si -7.705 -1.613 7.861", "Si -5.780 -5.810 9.147", "Si -5.782 -3.881 10.506", "Si -3.858 -7.696 11.867", "Si -3.859 -5.772 13.227", "Si -9.634 -9.626 14.588", "Si -9.635 -7.702 15.949", "Si -7.711 -11.551 17.312", "Si -3.856 -1.613 7.861", "Si -9.630 -5.810 9.147", "Si -1.932 -3.881 10.506", "Si -7.707 -7.696 11.867", "Si -7.709 -5.772 13.227", "Si -5.784 -9.626 14.588", "Si -5.786 -7.702 15.949", "Si -3.861 -11.552 17.312", "H -3.856 -7.839 7.658", "H -3.856 -9.879 6.488", "H -3.855 -6.029 6.488", "H -3.856 -3.989 7.658", "H -7.705 -7.839 7.658", "H -7.705 -9.879 6.488", "H -7.705 -3.989 7.659", "H -7.705 -6.029 6.488", "H -7.705 -0.140 7.657", "H -7.705 -2.180 6.488", "H -3.856 -0.140 7.658", "H -3.856 -2.179 6.488", "Si -7.712 -5.780 18.672", "Si -5.788 -9.629 20.035", "Si -5.788 -7.706 21.399", "Si -3.865 -11.553 22.756", "Si -3.866 -9.633 24.125", "Si -5.798 -1.941 25.470", "Si -5.795 -0.026 26.835", "Si -3.862 -3.840 28.193", "Si -7.712 -1.929 18.672", "Si -5.788 -5.782 20.034", "Si -5.789 -3.857 21.393", "Si -3.865 -7.706 22.765", "Si -3.864 -5.779 24.125", "Si -9.639 -9.637 25.486", "Si -9.631 -7.707 26.842", "Si -3.878 -0.029 28.204", "Si -3.863 -5.780 18.672", "Si -9.637 -9.628 20.036", "Si -9.639 -7.705 21.401", "Si -7.716 -11.558 22.757", "Si -7.715 -9.636 24.122", "Si -1.944 -1.936 25.469", "Si -1.950 -0.024 26.842", "Si -7.727 -3.855 28.227", "Si -3.863 -1.928 18.672", "Si -1.938 -5.783 20.034", "Si -1.940 -3.858 21.392", "Si -7.713 -7.708 22.762", "Si -7.712 -5.779 24.118", "Si -5.793 -9.638 25.488", "Si -5.793 -7.705 26.840", "Si -0.019 -0.037 28.194", "Si -7.712 -9.627 18.673", "Si -1.938 -1.930 20.034", "Si -5.790 -11.554 21.395", "Si -7.715 -3.858 22.752", "Si -7.719 -1.932 24.109", "Si -5.791 -5.775 25.487", "Si -5.801 -3.849 26.853", "Si -3.863 -7.704 28.189", "Si -3.863 -9.628 18.674", "Si -5.788 -1.930 20.034", "Si -9.639 -11.554 21.395", "Si -3.864 -3.861 22.753", "Si -3.870 -1.939 24.113", "Si -1.934 -5.781 25.483", "Si -1.936 -3.851 26.839", "Si -7.710 -7.707 28.214", "Si -3.850 -1.939 29.592", "Si -1.994 -5.778 30.930", "Si -1.957 -3.868 32.324", "Si -7.809 -7.669 33.456", "Si -7.790 -5.894 34.974", "Si -6.386 -8.623 36.602", "Si -7.719 -9.652 29.552", "Si -1.933 -1.920 30.984", "Si -5.701 -11.519 32.343", "Si -7.728 -3.921 33.688", "Si -7.605 -2.033 35.054", "Si -5.967 -6.267 36.391", "Si -7.709 -1.935 29.606", "Si -5.782 -5.766 30.908", "Si -5.779 -3.889 32.344", "Si -4.024 -7.780 33.650", "Si -3.960 -5.847 35.064", "Si -9.646 -8.883 36.290", "Si -3.866 -9.650 29.517", "Si -5.768 -1.958 30.964", "Si -9.568 -11.545 32.271", "Si -3.853 -3.853 33.733", "Si -3.766 -1.805 35.014", "Si -9.722 -6.500 36.233", "Si -3.878 -5.765 29.532", "Si -9.662 -9.644 30.888", "Si -9.793 -7.733 32.249", "Si -7.656 -11.459 33.663", "Si -7.776 -9.449 34.936", "Si -1.828 -1.748 36.385", "Si -7.738 -5.784 29.587", "Si -5.773 -9.666 30.881", "Si -5.849 -7.730 32.185", "Si -7.572 -0.068 33.693", "Si -3.811 -9.712 35.101", "Si -5.644 -1.925 36.423", "Si -7.577 -3.042 38.656", "Mo -10.046 -7.578 38.614", "Si -8.730 -5.217 38.434", "Si -1.759 -1.834 40.912", "Mo -4.284 -6.431 40.930", "Si -3.025 -4.108 40.914", "Si -3.671 -0.667 43.194", "Mo -6.231 -5.283 43.186", "Si -4.947 -2.950 43.190", "Si -3.528 -5.364 38.739", "Mo -6.194 -9.889 38.772", "Si -4.873 -7.557 38.553", "Si -5.598 -4.138 40.942", "Mo -8.159 -8.733 40.892", "Si -6.856 -6.417 40.874", "Si -7.523 -2.990 43.173", "Mo -10.074 -7.587 43.176", "Si -8.795 -5.263 43.166", "Si -3.653 -9.899 38.696", "Mo -2.399 -2.941 38.683", "Si -1.094 -0.710 38.720", "Si -5.581 -8.726 40.904", "Mo -4.320 -1.797 40.948", "Si -6.878 -11.032 40.938", "Si -7.517 -7.605 43.151", "Mo -6.232 -0.656 43.188", "Si -8.789 -9.871 43.160", "Si -7.491 -7.542 38.578", "Mo -6.239 -0.642 38.669", "Si -8.760 -9.911 38.527", "Si -9.410 -6.445 40.848", "Mo -4.293 -11.053 40.927", "Si -3.009 -8.714 40.906", "Si -3.665 -5.299 43.167", "Mo -6.226 -9.894 43.182", "Si -4.940 -7.567 43.177", "Si -3.666 -0.633 38.726", "Mo -6.197 -5.256 38.734", "Si -5.067 -2.851 38.804", "Si -9.444 -11.047 40.887", "Mo -8.165 -4.108 40.936", "Si -6.896 -1.804 40.939", "Si -3.663 -9.912 43.169", "Mo -2.389 -2.963 43.188", "Si -1.094 -0.642 43.184", "Si -5.167 -10.845 36.722", "Si -4.450 -4.080 36.998", "Si -9.442 -11.066 45.436", "Mo -8.157 -4.124 45.441", "Si -6.869 -1.795 45.435", "Si -3.668 -9.914 47.697", "Mo -2.381 -2.969 47.700", "Si -1.093 -0.640 47.697", "Si -5.594 -8.762 49.956", "Mo -4.307 -1.814 49.956", "Si -6.870 -11.035 49.956", "Si -7.518 -7.607 52.217", "Mo -6.231 -0.659 52.217", "Si -8.794 -9.880 52.217", "Si -1.745 -1.831 45.439", "Mo -4.304 -6.433 45.443", "Si -3.020 -4.107 45.436", "Si -3.669 -0.675 47.699", "Mo -6.231 -5.279 47.699", "Si -4.945 -2.952 47.699", "Si -9.443 -11.072 49.956", "Mo -8.156 -4.124 49.956", "Si -6.870 -1.796 49.956", "Si -3.668 -9.917 52.217", "Mo -2.382 -2.969 52.217", "Si -1.095 -0.641 52.217", "Si -9.441 -6.451 45.432", "Mo -4.307 -11.049 45.442", "Si -3.016 -8.722 45.429", "Si -3.669 -5.296 47.698", "Mo -6.231 -9.897 47.699", "Si -4.943 -7.570 47.697", "Si -5.594 -4.143 49.956", "Mo -8.156 -8.744 49.956", "Si -6.870 -6.415 49.956", "Si -7.518 -2.988 52.217", "Mo -10.081 -7.589 52.217", "Si -8.794 -5.260 52.217", "Si -5.595 -4.144 45.437", "Mo -8.153 -8.743 45.439", "Si -6.870 -6.417 45.431", "Si -7.519 -2.986 47.697", "Mo -10.080 -7.588 47.698", "Si -8.794 -5.261 47.696", "Si -1.744 -1.833 49.956", "Mo -4.307 -6.434 49.956", "Si -3.020 -4.106 49.956", "Si -3.668 -0.678 52.217", "Mo -6.231 -5.279 52.217", "Si -4.944 -2.951 52.217", "Si -5.591 -8.757 45.437", "Mo -4.307 -1.813 45.447", "Si -6.868 -11.031 45.440", "Si -7.518 -7.606 47.696", "Mo -6.232 -0.658 47.699", "Si -8.793 -9.879 47.696", "Si -9.443 -6.452 49.956", "Mo -4.307 -11.053 49.956", "Si -3.020 -8.725 49.956", "Si -3.668 -5.297 52.217", "Mo -6.231 -9.898 52.217", "Si -4.944 -7.570 52.217", "H -9.798 -11.841 36.914"]}, "run_times": ["r²SCAN relaxation in our DFT code, 39 runs (251 to 252 atoms): 378 to 1,329 s each on 16 vCPUs (AMD EPYC).", "search of the dopant's sites with the learned potential PET-MAD (251 atoms): 1,819 s on 16 vCPUs (AMD EPYC).", "r²SCAN single point in our DFT code, 13 runs (2 to 252 atoms): 3 to 245 s each on 16 vCPUs (AMD EPYC).", "r²SCAN relaxation in our DFT code, 6 runs (252 to 503 atoms): 677 to 1,387 s each on 32 vCPUs (AMD EPYC).", "r²SCAN single point in our DFT code, 16 runs (251 to 503 atoms): 242 to 753 s each on 32 vCPUs (AMD EPYC).", "run in our DFT code that needed a larger machine, 2 runs (252 atoms): 504 to 561 s each on 16 vCPUs (AMD EPYC).", "HSE06 single point in our DFT code, 12 runs (251 to 252 atoms): 131 to 563 s each on 32 vCPUs (AMD EPYC).", "HSE06 single point in our DFT code (2 atoms): 7 s on 16 vCPUs (AMD EPYC).", "r²SCAN band edges of a bulk crystal in our DFT code, 2 runs (2 atoms): 5 s each on 16 vCPUs (AMD EPYC).", "HSE06 band edges of a bulk crystal in our DFT code (2 atoms): 7 s on 16 vCPUs (AMD EPYC)."]}